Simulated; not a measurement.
{"formula": "ZnIn2Ga2", "space_group": "P4/mbm", "property": "relaxed structure and formation energy", "method": {"name": "r²SCAN", "program": "dft", "known_error": "On alloys and other crystals with few anions or none in our tests, it missed measured formation enthalpies by 0.05 eV per atom and volumes by 1.5% on average. Its competing phases and elements may have used any of our builds. Put on one zero, their energies agreed within 0.13 meV per atom in nine of ten, but about one magnetic run in fifty ended in another state."}, "notes": ["A learned potential took the relaxation's first steps, and DFT finished it. No distortion of lower symmetry was looked for, except any that an order of spins or orbitals brings, so the crystal may be unstable against one.", "The hull is built from a list of measured and predicted phases of these elements, in the same method. Most of those were relaxed by a learned potential and then loosely by DFT, which in a few left the potential's cell as it was.", "The states at the Fermi level are averaged over about 0.1 eV.", "The formation energy is relative to hcp Zn, tetragonal In and α-Ga.", "Our list of phases has no other structure of this formula, so none was compared."], "structure": {"cell": {"a": 6.641, "c": 4.843}, "sites": [["Zn", "2a", 0, 0, 0], ["In", "4h", 0.1772, 0.6772, 0.5], ["Ga", "4g", 0.362, 0.862, 0]], "relaxed_in": "r²SCAN", "before_relaxation": {"source": "a calculated one from the Alexandria database", "space_group": "P4/mbm", "cell": {"a": 6.834, "c": 4.758}, "sites": [["Zn", "2a", 0, 0, 0], ["In", "4h", 0.1751, 0.6751, 0.5], ["Ga", "4g", 0.3618, 0.8618, 0]]}}, "values": {"formation_energy_eV_per_atom": 0.104, "energy_above_hull_meV_per_atom": 110, "cohesive_energy_eV_per_atom": 2.29, "band_gap_eV": 0.0, "states_at_fermi_level_per_eV_per_atom": 0.4, "unenhanced_sommerfeld_coefficient_mJ_per_K2_per_mol_of_atoms": 0.95, "density_g_per_cm3": 6.75, "volume_Å3_per_atom": 21.36, "magnetic_order": "none", "dimensions_of_bonding": 3, "is_polar": false, "nearest_neighbours_Å": {"Zn–Ga": 2.57, "In–Ga": 2.98}, "neighbours": {"Zn": "4 Ga at 2.57 Å and 8 In at 3.44 Å [distorted cuboctahedron]", "In": "6 Ga (2 at 2.98 and 4 at 3.21 Å), 5 In (1 at 3.33 and 4 at 3.46 Å) and 4 Zn at 3.44 Å", "Ga": "2 Zn at 2.57 Å, 1 Ga at 2.59 Å and 6 In (2 at 2.98 and 4 at 3.21 Å)"}, "lowest_mixture_of_other_formulas": [{"formula": "ZnIn2", "space_group": "Fm-3m", "share_of_atoms": 0.6, "formation_energy_eV_per_atom": -0.011, "structure_is_from": "Alexandria"}, {"formula": "Ga", "share_of_atoms": 0.4}], "energy_above_that_mixture_meV_per_atom": 110}, "notes_on_the_results": {"notes": ["No moments survive from a start with parallel spins."]}, "run_times": {"relaxation_and_ground_state": ["The learned potential PET-MAD, first guess at the structure, which DFT may not use (10 atoms): 8 s on 4 vCPUs (AMD EPYC).", "r²SCAN single point, 4 runs (10 atoms): from 11 s (48 k-points, spin-polarised) to 13 s (144 k-points, light settings) on 4 vCPUs (AMD EPYC), summing to 49 s.", "r²SCAN relaxation (10 atoms, 180 k-points, 6 steps): 21 s on 4 vCPUs (AMD EPYC).", "r²SCAN relaxation (10 atoms, 432 k-points, 6 steps): 15 s on 16 vCPUs (AMD EPYC).", "r²SCAN single point with band energies (10 atoms, 200 k-points, bands at 118 k-points): 9 s on 16 vCPUs (AMD EPYC).", "Together these used 12 vCPU-minutes."]}}